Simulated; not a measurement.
{"formula": "CaAlB3O7", "space_group": "Cmme", "property": "band gap under pressure", "method": {"name": "r²SCAN, from cells of slightly less and more volume with the shape and atoms relaxed, at 0 K", "program": "dft", "known_error": "In our tests of r²SCAN on nine mostly stiff crystals without moments, the gap's dE/d ln V was on average 1.0 eV from the measured one and its dE/dP 7 meV per GPa, though a soft crystal's error per GPa can be many times that."}, "notes": ["The remaining notes are on the crystal's structure and ground state.", "The gap in r²SCAN is typically 20 to 30% too narrow, by our tests."], "values": {"gap_slope_with_pressure_meV_per_GPa": 14.4, "gap_slope_with_log_volume_eV": -2.83, "least_direct_gap_slope_with_log_volume_eV": -2.83, "hydrostatic_bulk_modulus_GPa": 196}, "structure": {"cell": {"a": 7.959, "b": 11.717, "c": 4.368}, "sites": [["Ca", "4e", 0.25, 0.25, 0], ["Al", "4c", 0, 0, 0], ["B", "4b", 0.25, 0, 0.5], ["B", "8m", 0, 0.1367, 0.4578], ["O", "4g", 0, 0.25, 0.329], ["O", "8m", 0, 0.1313, 0.7761], ["O", "16o", 0.1466, 0.073, 0.3]], "relaxed_in": "r²SCAN", "starting_structure": "a measured one from the Crystallography Open Database"}, "ground_state": {"method": "r²SCAN", "program": "dft", "energy_above_hull_meV_per_atom": 0, "band_gap_eV": 5.94, "magnetic_order": "none"}, "notes_on_the_results": {"notes": ["With 2% less and more volume (steps of 0.02 in ln V), and the shape and atoms relaxed, the pressure changes by +4.08 and −3.78 GPa, which is a bulk modulus of 196 GPa. Each 1% of volume changes a by 0.40%, b by 0.26% and c by 0.34%.", "The r²SCAN gap changes by +55 meV when squeezed and by −58 meV when stretched, so dE/d ln V is −2.83 eV and dE/dP is 14.4 meV per GPa.", "The gap stays direct, so the least direct gap has nearly the same slope."]}, "run_times": {"this_property": ["r²SCAN relaxation in a fixed cell, 6 runs (24 atoms, 224 k-points): from 10 s (2 steps) to 38 s (6 steps) on 16 vCPUs, summing to 2.4 min.", "r²SCAN single point with band energies, 2 runs (24 atoms, 54 k-points, bands at 35 k-points): 11 to 12 s each on 4 vCPUs (AMD EPYC).", "r²SCAN single point with band energies (24 atoms, 54 k-points, bands at 35 k-points): 4 s on 16 vCPUs (AMD EPYC).", "Together these used 40 vCPU-minutes."]}}